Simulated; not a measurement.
{"formula": "BaSi", "space_group": "Pnma", "property": "Bader charges", "method": {"name": "r²SCAN, with Bader's analysis of the density", "program": "our DFT code", "known_error": "In our tests on over 100 crystals, our DFT code's and VASP's mean charges of an element differed by 0.01 e in the median, and by about 0.3 e at most, in perchlorates, where our DFT code's match a calculation with all the electrons."}, "notes": ["A Bader charge is not an oxidation state: in a salt it's usually smaller, and in an alloy it also counts how the atoms share the space.", "Our own script averages the atoms' charges, and gives any maximum of the density on a bond between two like atoms of a non-metal or metalloid to those atoms.", "Electrons between the atoms, as in an electride, count as an atom's unless the density has a maximum there."], "structure": {"cell": {"a": 9.401, "b": 4.135, "c": 6.438}, "sites": [["Ba", "4c", 0.1806, 0.25, 0.1008], ["Si", "4c", 0.0251, 0.25, 0.6017]], "relaxed_in": "r²SCAN", "starting_structure": "a calculated one from the Alexandria database"}, "values": {"mean_charges_e": {"Ba": 1.11, "Si": -1.11}, "mean_basin_volumes_Å3": {"Ba": 30.6, "Si": 31.9}}, "ground_state": {"method": "r²SCAN", "program": "our DFT code", "energy_above_hull_meV_per_atom": 11, "magnetic_order": "none"}, "notes_on_the_results": {"notes": ["The remaining notes are on the crystal's structure and ground state.", "The crystal lies 11 meV per atom above another structure of this formula, a measured one (COD 2311051) in space group Cmcm."]}, "run_times": {"this_property": ["Our DFT code, r²SCAN single point with Bader charges (8 atoms, 360 k-points): 34 s on 4 vCPUs (Intel Xeon)."]}}